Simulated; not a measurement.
{"formula": "Zr3Ni3Bi4", "space_group": "I-43d", "property": "refractive index and optical absorption", "method": {"name": "r²SCAN by independent particles, moved to HSE06's gap, without excitons, local fields, phonons or spin–orbit coupling", "program": "dft", "known_error": "In our tests on 54 crystals with direct gaps over 1.2 eV, it missed the refractive index measured below the gap by 3% on average, while Abbe numbers were about a quarter too high, and absorption near the edge was often only half the measured."}, "notes": ["If p, d or f levels of Bi form a band edge, spin–orbit coupling mixes them, which can brighten a weak or forbidden transition, though not one that parity forbids.", "The onsets share the error of HSE06's gap. In our tests on eight compounds of Cr, Fe, Co or Ni without moments, HSE06's gap was always wider than the measured one, by 0.5 to 2.3 eV, about as much as it lay above plain r²SCAN's.", "Coordinates of k are in the reciprocal axes of the conventional cell.", "The remaining notes are on the crystal's structure and ground state.", "Without spin–orbit coupling, the gap in r²SCAN of a compound of Pb, Bi or Po can be far wider than the real one, as it is in PbTe and Bi₂Te₃.", "With spin–orbit coupling a gap in r²SCAN is usually too narrow, so it needn't be nearer the real one than the gap without."], "caution": "Some of these results are doubtful; see the notes after them.", "values": {"refractive_index_at_long_wavelengths": 5.71, "electronic_permittivity": 32.6, "refractive_index_at_589_nm": 4.63, "abbe_number": null, "onset_of_direct_absorption_at_1_per_μm_eV": 0.89, "onset_above_band_gap_eV": 0.27, "onset_of_direct_absorption_at_10_per_μm_eV": 1.06, "direct_absorption_at_589_nm_per_μm": 85, "efficiency_of_an_ideal_solar_cell_0.5_μm_thick_by_direct_absorption_percent": 16.4}, "structure": {"cell": {"a": 9.31}, "sites": [["Zr", "12a", 0.375, 0, 0.25], ["Ni", "12b", 0.875, 0, 0.25], ["Bi", "16c", 0.0837, 0.0837, 0.0837]], "relaxed_in": "r²SCAN", "starting_structure": "a calculated one from the Open Quantum Materials Database"}, "ground_state": {"method": "r²SCAN", "program": "dft", "energy_above_hull_meV_per_atom": 65, "magnetic_order": "none"}, "notes_on_the_results": {"notes": ["Every transition is moved up by 0.10 eV, which makes the least direct gap 0.86 eV, as in HSE06. The band gap in HSE06 is 0.62 eV, and without phonons nothing is absorbed between the two.", "The transition across r²SCAN's least direct gap, at a point near k = (0.29, 0, 0), is weak: its Kane energy 2|p|²/m is 0.15 eV, as a mean over polarisations. That is summed over the 2 transitions within about 0.03 eV of the lowest. The first transition at that point whose mean Kane energy is 1 eV or more lies 0.51 eV higher.", "Up to 8 eV, the mean ε₂, smoothed by 0.1 eV, has a peak of 47 at 1.4 eV.", "Light of 589 nm lies above the direct gap, so the index there is the real part of a complex one, which we haven't tested and which can change fast with the wavelength. The index doesn't rise from 656 nm to 486, where it is 5.40 and 3.77, so it has no Abbe number.", "Sunlight (AM1.5G) offers 61.6 mA/cm² above the band gap of 0.62 eV, of which a film 500 nm thick on a mirror, with no reflection at its front, absorbs 51.9 by direct transitions. With only the radiative loss of a perfect absorber with that gap, a film's efficiency would be 16.4%.", "Spin–orbit coupling, which is left out, narrows the least direct gap by 0.17 eV, and may move the onsets by as much.", "The remaining notes are on the crystal's structure and ground state.", "The ground state's band edges weren't searched for again with spin–orbit coupling, so its gap with that may be too wide."]}, "run_times": {"this_property": ["HSE06 single point with band energies (20 atoms, 32 k-points, bands at 2 k-points): 71 s on 16 vCPUs (AMD EPYC).", "r²SCAN single point with independent-particle optics (20 atoms, 5×5×5 k-mesh, 288 bands, k·p interpolation between the k-points): 2.9 min on 4 vCPUs (AMD EPYC).", "r²SCAN single point with independent-particle optics (20 atoms, 5×5×5 k-mesh, 1 k-point for the optics, 89 empty bands): 87 s on 4 vCPUs (AMD EPYC).", "Together these used 36 vCPU-minutes."]}}